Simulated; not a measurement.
{"formula": "Pd(IO3)2", "space_group": "Pbca", "property": "relaxed structure and ground state", "method": {"name": "MS2", "program": "VASP 6.6.1", "in_general": "The crystal is relaxed with density functional theory in VASP, a plane-wave PAW code, using MS2, a meta-GGA functional, with spin. DFT starts from a learned potential's guess (PET-MAD or PET-OMat) where that lies near the starting structure, and from the starting structure too where the guess goes far. A few collinear magnetic orders are tried wherever a moment survives, and the relaxation keeps the starting symmetry unless such an order lowers it. All this is at 0 K, for perfectly ordered crystals, without zero-point energy, spin–orbit coupling, a Hubbard U or long-range dispersion forces. VASP gives the energies, forces and stresses, and our own optimiser moves the atoms and the cell, with the stress corrected for the finite cutoff. In our tests, runs on one structure settled in states up to 0.17 eV per atom apart, and volumes were up to 8% too small."}, "values": {"volume_Å3_per_atom": 15.67, "density_g_per_cm3": 5.37, "formation_energy_eV_per_atom": -0.347, "band_gap_eV": 1.62, "least_direct_gap_eV": 1.8, "magnetic_order": "none"}, "structure": {"cell": {"a": 6.367, "b": 6.267, "c": 14.135}, "sites": [["Pd", "4a", 0, 0, 0], ["I", "8c", 0.0657, 0.0761, 0.3549], ["O", "8c", 0.0774, 0.6811, 0.6108], ["O", "8c", 0.1949, 0.0083, 0.4673], ["O", "8c", 0.2188, 0.6987, 0.2924]], "relaxed_in": "MS2", "starting_structure": "a measured one from the Crystallography Open Database", "before_relaxation": {"space_group": "Pbca", "cell": {"a": 5.839, "b": 6.037, "c": 15.071}, "sites": [["Pd", "4a", 0, 0, 0], ["I", "8c", 0.0369, 0.0905, 0.3486], ["O", "8c", 0.1213, 0.6716, 0.6045], ["O", "8c", 0.1838, 0.0044, 0.448], ["O", "8c", 0.2449, 0.7341, 0.2859]]}}, "measured": ["Measured at an unlisted temperature: a = 5.839 Å, b = 6.037 Å and c = 15.071 Å (Sun et al., Inorganic Chemistry, 2010; COD 4316838). The relaxed volume is 6.2% larger. In the measured cell, the relaxed fractional coordinates put every atom within 0.30 Å of its measured place."], "notes_on_the_results": {"notes": ["Relaxed Pd(IO₃)₂: space group Pbca, 36 atoms in the primitive cell, 15.67 Å³ per atom, 5.37 g/cm³", "Neighbours: Pd has 4 O at 2.00 Å [PdO₄ square, angles 86 to 94°]. I has 3 O (1 at 1.80 and 2 at 1.84 Å) [IO₃ trigonal pyramid]. O1 has 1 I at 1.84 Å and 1 Pd at 2.00 Å (I–O–Pd 124°). O2 has 1 I at 1.84 Å and 1 Pd at 2.00 Å (I–O–Pd 130°). O3 has 1 I at 1.80 Å.", "The strongest bonds, judged by their lengths, form layers, and the shortest contact between those is O–O at 2.82 Å.", "Formation energy: −0.347 eV per atom, from fcc Pd (space group Fm-3m, ferromagnetic in MS2, unlike the real metal), solid I₂ (space group Cmce) and O₂ molecules.", "Magnetism: no moments survive from a start with parallel spins.", "Band gap (MS2): 1.62 eV, indirect, from the zone-boundary point k = (0.5, 0.5, 0.5) to a point near k = (0, 0.23, 0.5). The least direct gap is 1.80 eV, at a point near k = (0, 0.29, 0). Here k is in the reciprocal axes of the conventional cell."]}, "run_times": {"this_calculation": ["The learned potential PET-MAD, first guess at the structure, which DFT may not use (36 atoms): 17 s on 4 vCPUs (Intel Xeon).", "VASP, MS2 single point (36 atoms, 12 k-points, spin-polarised, light settings): 23 min on 4 vCPUs (AMD EPYC).", "The learned potential PET-OMat, finite-difference Hessian to precondition DFT's relaxation, 2 runs (36 atoms): 11 to 14 s each on 4 vCPUs (AMD EPYC).", "VASP, MS2 relaxation, 2 runs (36 atoms): 34 min (12 k-points, 11 steps) and 40 min (48 k-points, 3 steps) on 16 vCPUs (AMD EPYC).", "VASP, MS2 single point with band energies (36 atoms, 18 k-points, bands at 81 k-points): 29 min on 16 vCPUs (AMD EPYC).", "Together these used 29 vCPU-hours."]}}